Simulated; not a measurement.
{"subject": "A step of wet etching: the Si–N bond of Si(NH₂)₂F–NHSiH₃, attacked in water by NH₃, with 3 further water molecules", "context": "The cluster is a free molecule that stands for one site of silicon nitride, with no lattice to hold it. The etchant is met in ammonia and the SC-1 clean. Clusters and etchants are crossed systematically, so this needn't be a workable etch, and one step's rate isn't a film's etch rate.", "cluster_smiles": "N[Si:1](N)(F)[NH:2][SiH3]", "etchant_smiles": "[NH3:3]", "numbered_atoms": "1 is the centre, 2 leaves it, and 3 or an atom like it attacks. Protons on N, O, S and halogens are free to move, so the names are of the starting forms.", "total_charge": 0, "method": {"search": "A learned potential (OrbMol-v2), with a correction for the solvent that we fitted to DFT, searched at random for the complexes, intermediates and saddles, with protons passing directly or by way of the other molecules. It kept only paths on which the named etchant breaks the named bond, though a water may bind the centre too, and which leave the cluster's other bonds whole. So an attack by another of the molecules, on another bond or on a capping group may be faster. Most of that search ran on a quicker network that we taught to copy the potential, which then refined the lowest. All structures are closed shells, so no path by way of radicals, or of the solid's own electrons and holes, was searched.", "structures_and_vibrations": "B3LYP-D4 in PySCF, in a C-PCM continuum of water with SMD's radii (but at least 2 Å for metals), then converged the lowest candidates, followed each saddle downhill to both its ends by relaxations in short steps, and gave the vibrations, by differences of its forces. Its basis is def2-SVP on H to F, and def2-TZVP on heavier atoms without the main groups' f functions, with diffuse functions on N, chalcogens and halogens. Every structure, vibration and energy here is from DFT or beyond. ", "energies": "Final energies are single points by PySCF, in the def2-TZVPD basis with density fitting, in SMD's continuum of water at 25 °C, with SMD18's radii for Br and I and at least 2 Å for each metal. Elements past Kr have def2's scalar-relativistic core potentials, and there is no other relativity, no spin–orbit coupling and no counterpoise correction. The second continuum is C-PCM, with 1.2 times the van der Waals radii (1.32 Å for H, and at least 2.4 Å for metals) and no surface tensions. The values in a vacuum are on the same structures. There most ions with two or more negative charges don't bind their last electrons, which only the basis holds in. CCSD(T) is a composite estimate of its basis limit in a vacuum, with ωB97M-V's solvation energy added: Hartree–Fock in quadruple zeta, MP2's correlation extrapolated from triple and quadruple zeta (both by PySCF), and Psi4's DLPNO-CCSD(T) less its local MP2 in triple zeta, with its normal cut-offs, but for a tight one on pairs and looser ones on triples. The bases are jun-cc-pV(n+d)Z for H, B to F and Al to Cl, cc-pwCVnZ for the d block, and aug-cc-pwCVnZ less its highest diffuse shell for the heavier p block, with core potentials from Cu on. The d block's outer cores and the heavier p block's d shells are correlated, and other cores are frozen. On 14 small reactions of ours, the local approximation was 0.014 eV (0.6% of their mean size) from canonical CCSD(T) on average, and at most 0.04 eV (3%), and bound every complex a little too weakly.", "charges_and_bond_orders": "Charges, Wiberg's bond orders (both in intrinsic atomic orbitals) and frontier levels are ωB97M-V's in SMD. Atoms are numbered by their lines in that point's own structure, and angles are in degrees.", "free_energies": "A free energy adds to each method's energy the zero-point and thermal terms of a rigid rotor and harmonic oscillator, with Grimme's free-rotor entropy for soft modes, at 1 mol/L. Each state is the lowest arrangement that was found for it, with no symmetry number or entropy of conformers, so values are for one bond. Changes of conformer and of hydrogen bonds, the moves of protons away from an intermediate's centre or within the reactants' and products' complexes, and a metal's uptake of water are all taken to be fast.", "barriers_and_rates": "The barrier is the largest rise in free energy along the path, from the separate reactants, their complex, or any intermediate that is reached before that rise's top. B3LYP-D4, with estimated thermal terms, judges which minima off the path are so reached. But where such a minimum seemed deep enough to raise the barrier, and its way in lay within about 30 kJ/mol of that top, ωB97M-V at 25 °C settles it for all methods. Every method's barrier is along the path that is lowest by ωB97M-V, which needn't be its own lowest. Rates are Eyring's, with no tunnelling or recrossing. The continuum is that of pure water at 25 °C at every temperature, which is a rough stand-in for a hot or concentrated bath, and its own entropy is counted in the energy. Bringing molecules together costs a gas's entropy here, so a barrier from the separate reactants probably grows too fast with temperature, by roughly 15 kJ/mol in 100 K, and these rates give no reliable activation energy."}, "known_errors": "These calculations missed their check against measurements, in every method. On 31 measured rates of molecules in water, ωB97M-V's barriers are 13 kJ/mol (17%) off on average, which is over a hundredfold in rate. It orders 49 of 53 clearly different pairs of molecules' rates rightly, but its differences are about as far off as the measured ones are large. Against 19 etch rates of Si, Ge and their compounds, each taken as one site's barrier, it's 27 kJ/mol (30%) off, and orders only 16 of 21 clear pairs rightly, so it doesn't predict selectivities. Its 22 activation energies are 30 kJ/mol (51%) too low on average. No molecule tested an oxidation, fluoride's attack on Si, or any bond of Si or Ge but Si–O, and nothing tested HfO₂, ZrO₂, a low-k film or any III–V compound but AlN. For Si–N bonds, ωB97M-V's barriers are 38 kJ/mol (40%) too low on average against six etch rates of silicon nitride, and they wrongly make it faster than silica in dilute HF. In our own tests, three new searches in place of the one, with an earlier and less thorough way of following them up, moved 102 barriers by 4 kJ/mol (6%) on average, 13 of them by over 10, and by at most 26. Converging and vibrating the structures again in a triple-zeta basis on every atom moved 21 smaller cases' barriers by 1.2 kJ/mol (1.4%) on average, and by at most 4. The forces leave out the grid's response. Adding it, on a finer grid, moved 34 structures' free energies by 0.3 kJ/mol on average (0.4% of a typical barrier), and by at most 3.", "separate_reactants": {"about": "The zero of every level is the cluster alone at 1 mol/L, and the etchant together with its waters at 1 mol/L, each in the continuum.", "cluster": {"centre": "Si2", "centre's_charge": 1.85, "centre's_neighbours": [{"atoms": "Si2–N5", "group": "NH(Si), which leaves", "length_ang": 1.715, "bond_order": 0.76, "charge": -1.21, "hydrogen_bonds_accepted": 0}, {"atoms": "Si2–N1", "group": "NH₂", "length_ang": 1.704, "bond_order": 0.82, "charge": -1.06, "hydrogen_bonds_accepted": 0, "angle_from_the_leaving_atom": 121}, {"atoms": "Si2–N3", "group": "NH₂", "length_ang": 1.691, "bond_order": 0.86, "charge": -1.05, "hydrogen_bonds_accepted": 0, "angle_from_the_leaving_atom": 106}, {"atoms": "Si2–F4", "group": "F", "length_ang": 1.635, "bond_order": 0.59, "charge": -0.6, "hydrogen_bonds_accepted": 0, "angle_from_the_leaving_atom": 104}], "highest_filled_eV": -9.524, "lowest_empty_eV": 0.815}, "etchant_with_its_waters": {"molecules": "NH₃ + 3 H₂O", "highest_filled_eV": -10.594, "imaginary_modes_counted_as_real_per_cm": ["14i"]}}, "mechanism": "associative: the centre takes a new group, and the bond breaks afterwards", "lowest_path_found": [{"point": "the reactants' complex", "molecules": "Si₂H₈N₃F + NH₃ + 3 H₂O", "free_energy_at_25_C_kJ_per_mol": {"ωB97M-V": 28.4, "PBE0-D3(BJ)": 22.4, "r²SCAN-D4": 22.6, "LC-ωPBE-D3(BJ)": 30.1, "CCSD(T)": 32.9, "ωB97M-V in C-PCM": 29.7}, "energy_without_thermal_terms_by_ωB97M-V_kJ_per_mol": -38.6, "centre": "Si2", "centre's_charge": 1.86, "centre's_neighbours": [{"atoms": "Si2–N5", "group": "NH(Si), which leaves", "length_ang": 1.698, "bond_order": 0.81, "charge": -1.2, "hydrogen_bonds_accepted": 0}, {"atoms": "Si2–N1", "group": "NH₂", "length_ang": 1.716, "bond_order": 0.8, "charge": -1.03, "hydrogen_bonds_accepted": 1, "angle_from_the_leaving_atom": 114}, {"atoms": "Si2–N3", "group": "NH₂", "length_ang": 1.711, "bond_order": 0.81, "charge": -1.03, "hydrogen_bonds_accepted": 1, "angle_from_the_leaving_atom": 112}, {"atoms": "Si2–F4", "group": "F", "length_ang": 1.638, "bond_order": 0.59, "charge": -0.59, "hydrogen_bonds_accepted": 0, "angle_from_the_leaving_atom": 103}]}, {"point": "saddle 1", "what": "Between the two ends of its descents, Si2–O9 forms and H19 moves from O9 to N7.", "unstable_mode_per_cm": "27i", "that_mode_mostly_changes": ["Si2–O9"], "free_energy_at_25_C_kJ_per_mol": {"ωB97M-V": 47.3, "PBE0-D3(BJ)": 46.2, "r²SCAN-D4": 44.9, "LC-ωPBE-D3(BJ)": 48.9, "CCSD(T)": 52.3, "ωB97M-V in C-PCM": 54.3}, "energy_without_thermal_terms_by_ωB97M-V_kJ_per_mol": -13.7, "centre": "Si2", "centre's_charge": 1.85, "centre's_neighbours": [{"atoms": "Si2–N5", "group": "NH(Si), which leaves", "length_ang": 1.709, "bond_order": 0.78, "charge": -1.2, "hydrogen_bonds_accepted": 0}, {"atoms": "Si2–N1", "group": "NH₂", "length_ang": 1.728, "bond_order": 0.77, "charge": -1.02, "hydrogen_bonds_accepted": 1, "angle_from_the_leaving_atom": 113}, {"atoms": "Si2–N3", "group": "NH₂", "length_ang": 1.727, "bond_order": 0.77, "charge": -1.02, "hydrogen_bonds_accepted": 1, "angle_from_the_leaving_atom": 115}, {"atoms": "Si2–F4", "group": "F", "length_ang": 1.639, "bond_order": 0.59, "charge": -0.6, "hydrogen_bonds_accepted": 0, "angle_from_the_leaving_atom": 102}, {"atoms": "Si2–O9", "group": "OH₂", "length_ang": 2.761, "bond_order": 0.09, "charge": -0.82, "hydrogen_bonds_accepted": 0, "angle_from_the_leaving_atom": 79}]}, {"point": "intermediate 1", "what": "an adduct", "molecules": "Si₂H₉N₃OF⁻ + NH₄⁺ + 2 H₂O", "free_energy_at_25_C_kJ_per_mol": {"ωB97M-V": 27.1, "PBE0-D3(BJ)": 23.6, "r²SCAN-D4": 17.3, "LC-ωPBE-D3(BJ)": 23.6, "CCSD(T)": 33.4, "ωB97M-V in C-PCM": 32.9}, "energy_without_thermal_terms_by_ωB97M-V_kJ_per_mol": -53.8, "centre": "Si2", "centre's_charge": 1.78, "centre's_neighbours": [{"atoms": "Si2–N5", "group": "NH(Si), which leaves", "length_ang": 1.749, "bond_order": 0.72, "charge": -1.18, "hydrogen_bonds_accepted": 0}, {"atoms": "Si2–N1", "group": "NH₂", "length_ang": 1.772, "bond_order": 0.7, "charge": -1.0, "hydrogen_bonds_accepted": 1, "angle_from_the_leaving_atom": 119}, {"atoms": "Si2–N3", "group": "NH₂", "length_ang": 1.764, "bond_order": 0.72, "charge": -1.0, "hydrogen_bonds_accepted": 1, "angle_from_the_leaving_atom": 120}, {"atoms": "Si2–F4", "group": "F", "length_ang": 1.774, "bond_order": 0.42, "charge": -0.66, "hydrogen_bonds_accepted": 0, "angle_from_the_leaving_atom": 88}, {"atoms": "Si2–O9", "group": "OH", "length_ang": 1.794, "bond_order": 0.53, "charge": -0.91, "hydrogen_bonds_accepted": 1, "angle_from_the_leaving_atom": 89}], "imaginary_modes_counted_as_real_per_cm": ["21i"]}, {"point": "saddle 2", "what": "Between the two ends of its descents, H19 moves from N7 to N1.", "unstable_mode_per_cm": "989i", "that_mode_mostly_changes": ["N1–H19", "N7–H19"], "free_energy_at_25_C_kJ_per_mol": {"ωB97M-V": 27.5, "PBE0-D3(BJ)": 23.6, "r²SCAN-D4": 14.6, "LC-ωPBE-D3(BJ)": 23.3, "CCSD(T)": 34.2, "ωB97M-V in C-PCM": 33.6}, "energy_without_thermal_terms_by_ωB97M-V_kJ_per_mol": -33.9, "centre": "Si2", "centre's_charge": 1.78, "centre's_neighbours": [{"atoms": "Si2–N5", "group": "NH(Si), which leaves", "length_ang": 1.748, "bond_order": 0.73, "charge": -1.18, "hydrogen_bonds_accepted": 0}, {"atoms": "Si2–N1", "group": "NH₂", "length_ang": 1.814, "bond_order": 0.6, "charge": -0.92, "hydrogen_bonds_accepted": 1, "angle_from_the_leaving_atom": 114}, {"atoms": "Si2–N3", "group": "NH₂", "length_ang": 1.723, "bond_order": 0.81, "charge": -1.04, "hydrogen_bonds_accepted": 0, "angle_from_the_leaving_atom": 126}, {"atoms": "Si2–F4", "group": "F", "length_ang": 1.809, "bond_order": 0.39, "charge": -0.63, "hydrogen_bonds_accepted": 1, "angle_from_the_leaving_atom": 87}, {"atoms": "Si2–O8", "group": "OH", "length_ang": 1.768, "bond_order": 0.55, "charge": -0.91, "hydrogen_bonds_accepted": 1, "angle_from_the_leaving_atom": 94}], "other_changing_bonds": [{"atoms": "N1–H19", "length_ang": 1.355, "bond_order": 0.38}, {"atoms": "N7–H19", "length_ang": 1.253, "bond_order": 0.48}], "other_imaginary_modes_counted_as_real_per_cm": ["41i"]}, {"point": "intermediate 2", "what": "an adduct", "molecules": "Si₂H₁₀N₃OF + NH₃ + 2 H₂O", "free_energy_at_25_C_kJ_per_mol": {"ωB97M-V": -17.4, "PBE0-D3(BJ)": -17.6, "r²SCAN-D4": -24.3, "LC-ωPBE-D3(BJ)": -17.7, "CCSD(T)": -13.2, "ωB97M-V in C-PCM": -14.6}, "energy_without_thermal_terms_by_ωB97M-V_kJ_per_mol": -94.2, "centre": "Si2", "centre's_charge": 1.8, "centre's_neighbours": [{"atoms": "Si2–N5", "group": "NH(Si), which leaves", "length_ang": 1.741, "bond_order": 0.73, "charge": -1.19, "hydrogen_bonds_accepted": 0}, {"atoms": "Si2–N1", "group": "NH₂", "length_ang": 1.757, "bond_order": 0.72, "charge": -1.01, "hydrogen_bonds_accepted": 1, "angle_from_the_leaving_atom": 119}, {"atoms": "Si2–N3", "group": "NH₃", "length_ang": 1.995, "bond_order": 0.41, "charge": -0.78, "hydrogen_bonds_accepted": 0, "angle_from_the_leaving_atom": 89}, {"atoms": "Si2–F4", "group": "F", "length_ang": 1.73, "bond_order": 0.47, "charge": -0.64, "hydrogen_bonds_accepted": 0, "angle_from_the_leaving_atom": 90}, {"atoms": "Si2–O10", "group": "OH", "length_ang": 1.663, "bond_order": 0.74, "charge": -0.96, "hydrogen_bonds_accepted": 0, "angle_from_the_leaving_atom": 120}]}, {"point": "saddle 3", "what": "Between the two ends of its descents, Si2–N7 forms.", "unstable_mode_per_cm": "109i", "that_mode_mostly_changes": ["Si2–N7"], "free_energy_at_25_C_kJ_per_mol": {"ωB97M-V": 47.2, "PBE0-D3(BJ)": 51.1, "r²SCAN-D4": 43.1, "LC-ωPBE-D3(BJ)": 49.3, "CCSD(T)": 53.8, "ωB97M-V in C-PCM": 50.6}, "energy_without_thermal_terms_by_ωB97M-V_kJ_per_mol": -32.5, "centre": "Si2", "centre's_charge": 1.8, "centre's_neighbours": [{"atoms": "Si2–N5", "group": "NH(Si), which leaves", "length_ang": 1.758, "bond_order": 0.73, "charge": -1.17, "hydrogen_bonds_accepted": 0}, {"atoms": "Si2–N1", "group": "NH₃", "length_ang": 1.965, "bond_order": 0.46, "charge": -0.74, "hydrogen_bonds_accepted": 0, "angle_from_the_leaving_atom": 151}, {"atoms": "Si2–N3", "group": "NH₂", "length_ang": 1.775, "bond_order": 0.69, "charge": -1.0, "hydrogen_bonds_accepted": 1, "angle_from_the_leaving_atom": 111}, {"atoms": "Si2–F4", "group": "F", "length_ang": 1.71, "bond_order": 0.5, "charge": -0.65, "hydrogen_bonds_accepted": 0, "angle_from_the_leaving_atom": 91}, {"atoms": "Si2–N7", "group": "NH₃", "length_ang": 2.715, "bond_order": 0.12, "charge": -0.83, "hydrogen_bonds_accepted": 0, "angle_from_the_leaving_atom": 79}, {"atoms": "Si2–O10", "group": "OH", "length_ang": 1.74, "bond_order": 0.58, "charge": -0.89, "hydrogen_bonds_accepted": 1, "angle_from_the_leaving_atom": 93}], "other_imaginary_modes_counted_as_real_per_cm": ["15i"]}, {"point": "intermediate 3", "what": "an adduct", "molecules": "Si₂H₁₃N₄OF + 2 H₂O", "free_energy_at_25_C_kJ_per_mol": {"ωB97M-V": 33.2, "PBE0-D3(BJ)": 32.5, "r²SCAN-D4": 25.9, "LC-ωPBE-D3(BJ)": 29.2, "CCSD(T)": 38.1, "ωB97M-V in C-PCM": 41.1}, "energy_without_thermal_terms_by_ωB97M-V_kJ_per_mol": -57.8, "centre": "Si2", "centre's_charge": 1.76, "centre's_neighbours": [{"atoms": "Si2–N5", "group": "NH(Si), which leaves", "length_ang": 1.82, "bond_order": 0.61, "charge": -1.17, "hydrogen_bonds_accepted": 1}, {"atoms": "Si2–N1", "group": "NH₂", "length_ang": 1.832, "bond_order": 0.63, "charge": -0.98, "hydrogen_bonds_accepted": 1, "angle_from_the_leaving_atom": 92}, {"atoms": "Si2–N3", "group": "NH₃", "length_ang": 1.984, "bond_order": 0.42, "charge": -0.74, "hydrogen_bonds_accepted": 0, "angle_from_the_leaving_atom": 95}, {"atoms": "Si2–F4", "group": "F", "length_ang": 1.747, "bond_order": 0.47, "charge": -0.67, "hydrogen_bonds_accepted": 0, "angle_from_the_leaving_atom": 178}, {"atoms": "Si2–N7", "group": "NH₃", "length_ang": 2.01, "bond_order": 0.41, "charge": -0.75, "hydrogen_bonds_accepted": 0, "angle_from_the_leaving_atom": 93}, {"atoms": "Si2–O10", "group": "OH", "length_ang": 1.751, "bond_order": 0.58, "charge": -0.94, "hydrogen_bonds_accepted": 0, "angle_from_the_leaving_atom": 89}]}, {"point": "saddle 4", "what": "Between the two ends of its descents, H15 moves from O8 to N5.", "unstable_mode_per_cm": "619i", "that_mode_mostly_changes": ["O8–H15", "N5–H15"], "free_energy_at_25_C_kJ_per_mol": {"ωB97M-V": 66.8, "PBE0-D3(BJ)": 58.7, "r²SCAN-D4": 50.0, "LC-ωPBE-D3(BJ)": 56.9, "CCSD(T)": 74.7, "ωB97M-V in C-PCM": 80.7}, "energy_without_thermal_terms_by_ωB97M-V_kJ_per_mol": -13.5, "note": "By ωB97M-V, with the thermal terms, it lies under a neighbouring minimum, and so is no barrier from that side.", "centre": "Si2", "centre's_charge": 1.76, "centre's_neighbours": [{"atoms": "Si2–N5", "group": "NH₂(Si), which leaves", "length_ang": 1.924, "bond_order": 0.5, "charge": -1.01, "hydrogen_bonds_accepted": 0}, {"atoms": "Si2–N1", "group": "NH₃", "length_ang": 1.968, "bond_order": 0.46, "charge": -0.77, "hydrogen_bonds_accepted": 0, "angle_from_the_leaving_atom": 89}, {"atoms": "Si2–N3", "group": "NH₂", "length_ang": 1.811, "bond_order": 0.65, "charge": -1.0, "hydrogen_bonds_accepted": 1, "angle_from_the_leaving_atom": 95}, {"atoms": "Si2–F4", "group": "F", "length_ang": 1.733, "bond_order": 0.47, "charge": -0.64, "hydrogen_bonds_accepted": 0, "angle_from_the_leaving_atom": 88}, {"atoms": "Si2–N7", "group": "NH₃", "length_ang": 1.994, "bond_order": 0.43, "charge": -0.76, "hydrogen_bonds_accepted": 0, "angle_from_the_leaving_atom": 171}, {"atoms": "Si2–O10", "group": "OH", "length_ang": 1.73, "bond_order": 0.62, "charge": -0.95, "hydrogen_bonds_accepted": 0, "angle_from_the_leaving_atom": 95}], "other_changing_bonds": [{"atoms": "N5–H15", "length_ang": 1.193, "bond_order": 0.54}, {"atoms": "O8–H15", "length_ang": 1.348, "bond_order": 0.32}]}, {"point": "intermediate 4", "what": "an adduct", "molecules": "Si₂H₁₄N₄OF⁺ + OH⁻ + H₂O", "free_energy_at_25_C_kJ_per_mol": {"ωB97M-V": 68.8, "PBE0-D3(BJ)": 65.1, "r²SCAN-D4": 57.3, "LC-ωPBE-D3(BJ)": 61.7, "CCSD(T)": 75.7, "ωB97M-V in C-PCM": 84.2}, "energy_without_thermal_terms_by_ωB97M-V_kJ_per_mol": -25.3, "centre": "Si2", "centre's_charge": 1.76, "centre's_neighbours": [{"atoms": "Si2–N5", "group": "NH₂(Si), which leaves", "length_ang": 1.956, "bond_order": 0.46, "charge": -0.95, "hydrogen_bonds_accepted": 0}, {"atoms": "Si2–N1", "group": "NH₃", "length_ang": 1.957, "bond_order": 0.47, "charge": -0.78, "hydrogen_bonds_accepted": 0, "angle_from_the_leaving_atom": 89}, {"atoms": "Si2–N3", "group": "NH₂", "length_ang": 1.796, "bond_order": 0.67, "charge": -1.02, "hydrogen_bonds_accepted": 1, "angle_from_the_leaving_atom": 93}, {"atoms": "Si2–F4", "group": "F", "length_ang": 1.732, "bond_order": 0.47, "charge": -0.64, "hydrogen_bonds_accepted": 0, "angle_from_the_leaving_atom": 87}, {"atoms": "Si2–N7", "group": "NH₃", "length_ang": 1.991, "bond_order": 0.43, "charge": -0.76, "hydrogen_bonds_accepted": 0, "angle_from_the_leaving_atom": 172}, {"atoms": "Si2–O10", "group": "OH", "length_ang": 1.727, "bond_order": 0.62, "charge": -0.95, "hydrogen_bonds_accepted": 0, "angle_from_the_leaving_atom": 92}]}, {"point": "saddle 5", "what": "Between the two ends of its descents, H23 moves from N1 to O8.", "unstable_mode_per_cm": "1040i", "that_mode_mostly_changes": ["N1–H23", "O8–H23"], "free_energy_at_25_C_kJ_per_mol": {"ωB97M-V": 69.7, "PBE0-D3(BJ)": 64.0, "r²SCAN-D4": 54.4, "LC-ωPBE-D3(BJ)": 62.1, "CCSD(T)": 78.1, "ωB97M-V in C-PCM": 81.6}, "energy_without_thermal_terms_by_ωB97M-V_kJ_per_mol": -13.0, "centre": "Si2", "centre's_charge": 1.76, "centre's_neighbours": [{"atoms": "Si2–N5", "group": "NH₂(Si), which leaves", "length_ang": 1.996, "bond_order": 0.42, "charge": -0.93, "hydrogen_bonds_accepted": 0}, {"atoms": "Si2–N1", "group": "NH₂", "length_ang": 1.88, "bond_order": 0.56, "charge": -0.88, "hydrogen_bonds_accepted": 1, "angle_from_the_leaving_atom": 90}, {"atoms": "Si2–N3", "group": "NH₂", "length_ang": 1.804, "bond_order": 0.66, "charge": -1.01, "hydrogen_bonds_accepted": 1, "angle_from_the_leaving_atom": 93}, {"atoms": "Si2–F4", "group": "F", "length_ang": 1.745, "bond_order": 0.46, "charge": -0.64, "hydrogen_bonds_accepted": 0, "angle_from_the_leaving_atom": 87}, {"atoms": "Si2–N7", "group": "NH₃", "length_ang": 1.994, "bond_order": 0.42, "charge": -0.75, "hydrogen_bonds_accepted": 0, "angle_from_the_leaving_atom": 173}, {"atoms": "Si2–O10", "group": "OH", "length_ang": 1.741, "bond_order": 0.61, "charge": -0.95, "hydrogen_bonds_accepted": 0, "angle_from_the_leaving_atom": 90}], "other_changing_bonds": [{"atoms": "N1–H23", "length_ang": 1.287, "bond_order": 0.45}, {"atoms": "O8–H23", "length_ang": 1.228, "bond_order": 0.42}]}, {"point": "intermediate 5", "what": "an adduct", "molecules": "Si₂H₁₃N₄OF + 2 H₂O", "free_energy_at_25_C_kJ_per_mol": {"ωB97M-V": 64.1, "PBE0-D3(BJ)": 64.6, "r²SCAN-D4": 57.3, "LC-ωPBE-D3(BJ)": 61.5, "CCSD(T)": 70.8, "ωB97M-V in C-PCM": 74.9}, "energy_without_thermal_terms_by_ωB97M-V_kJ_per_mol": -27.9, "centre": "Si2", "centre's_charge": 1.75, "centre's_neighbours": [{"atoms": "Si2–N5", "group": "NH₂(Si), which leaves", "length_ang": 2.021, "bond_order": 0.4, "charge": -0.92, "hydrogen_bonds_accepted": 0}, {"atoms": "Si2–N1", "group": "NH₂", "length_ang": 1.824, "bond_order": 0.64, "charge": -1.0, "hydrogen_bonds_accepted": 1, "angle_from_the_leaving_atom": 90}, {"atoms": "Si2–N3", "group": "NH₂", "length_ang": 1.814, "bond_order": 0.64, "charge": -0.99, "hydrogen_bonds_accepted": 1, "angle_from_the_leaving_atom": 93}, {"atoms": "Si2–F4", "group": "F", "length_ang": 1.755, "bond_order": 0.45, "charge": -0.64, "hydrogen_bonds_accepted": 0, "angle_from_the_leaving_atom": 86}, {"atoms": "Si2–N7", "group": "NH₃", "length_ang": 2.005, "bond_order": 0.41, "charge": -0.75, "hydrogen_bonds_accepted": 0, "angle_from_the_leaving_atom": 173}, {"atoms": "Si2–O10", "group": "OH", "length_ang": 1.754, "bond_order": 0.59, "charge": -0.96, "hydrogen_bonds_accepted": 0, "angle_from_the_leaving_atom": 88}]}, {"point": "saddle 6", "what": "Between the two ends of its descents, Si2–N5 breaks.", "unstable_mode_per_cm": "83i", "that_mode_mostly_changes": ["Si2–N5"], "free_energy_at_25_C_kJ_per_mol": {"ωB97M-V": 72.7, "PBE0-D3(BJ)": 74.0, "r²SCAN-D4": 66.7, "LC-ωPBE-D3(BJ)": 73.5, "CCSD(T)": 81.5, "ωB97M-V in C-PCM": 81.8}, "energy_without_thermal_terms_by_ωB97M-V_kJ_per_mol": -15.5, "centre": "Si2", "centre's_charge": 1.78, "centre's_neighbours": [{"atoms": "Si2–N5", "group": "NH₂(Si), which leaves", "length_ang": 2.487, "bond_order": 0.18, "charge": -0.97, "hydrogen_bonds_accepted": 0}, {"atoms": "Si2–N1", "group": "NH₂", "length_ang": 1.786, "bond_order": 0.68, "charge": -1.0, "hydrogen_bonds_accepted": 1, "angle_from_the_leaving_atom": 172}, {"atoms": "Si2–N3", "group": "NH₂", "length_ang": 1.799, "bond_order": 0.67, "charge": -0.99, "hydrogen_bonds_accepted": 1, "angle_from_the_leaving_atom": 86}, {"atoms": "Si2–F4", "group": "F", "length_ang": 1.714, "bond_order": 0.5, "charge": -0.63, "hydrogen_bonds_accepted": 0, "angle_from_the_leaving_atom": 81}, {"atoms": "Si2–N7", "group": "NH₃", "length_ang": 1.981, "bond_order": 0.44, "charge": -0.75, "hydrogen_bonds_accepted": 0, "angle_from_the_leaving_atom": 78}, {"atoms": "Si2–O10", "group": "OH", "length_ang": 1.726, "bond_order": 0.64, "charge": -0.94, "hydrogen_bonds_accepted": 0, "angle_from_the_leaving_atom": 82}]}, {"point": "the products' complex", "molecules": "SiH₈N₃OF + SiH₅N + 2 H₂O", "free_energy_at_25_C_kJ_per_mol": {"ωB97M-V": 4.8, "PBE0-D3(BJ)": 5.1, "r²SCAN-D4": -0.1, "LC-ωPBE-D3(BJ)": 4.9, "CCSD(T)": 8.6, "ωB97M-V in C-PCM": 7.6}, "energy_without_thermal_terms_by_ωB97M-V_kJ_per_mol": -74.8, "centre": "Si2", "centre's_charge": 1.81, "centre's_neighbours": [{"atoms": "Si2–N5", "group": "NH₂(Si), which leaves", "length_ang": 3.858, "bond_order": 0, "charge": -1.02, "hydrogen_bonds_accepted": 1}, {"atoms": "Si2–N1", "group": "NH₂", "length_ang": 1.722, "bond_order": 0.81, "charge": -1.05, "hydrogen_bonds_accepted": 0}, {"atoms": "Si2–N3", "group": "NH₂", "length_ang": 1.739, "bond_order": 0.75, "charge": -1.03, "hydrogen_bonds_accepted": 1}, {"atoms": "Si2–F4", "group": "F", "length_ang": 1.716, "bond_order": 0.49, "charge": -0.66, "hydrogen_bonds_accepted": 0}, {"atoms": "Si2–N7", "group": "NH₃", "length_ang": 1.989, "bond_order": 0.41, "charge": -0.77, "hydrogen_bonds_accepted": 0}, {"atoms": "Si2–O8", "group": "OH", "length_ang": 1.7, "bond_order": 0.64, "charge": -0.88, "hydrogen_bonds_accepted": 1}]}], "net_reaction": {"about": "That bond's reaction with the neutral reagent, between separate molecules in the continuum with no explicit water, each at 1 mol/L but for water, which is pure. Against eight measured equilibria, ωB97M-V's net reactions are 28 kJ/mol (109%) too favourable for the four in which HF replaces a borate's OH, and 6 (47%) off on average for the rest.", "smiles": "N + N[Si](N)(F)N[SiH3] >> N[SiH3] + N[Si](N)(N)F", "free_energy_at_25_C_kJ_per_mol": {"ωB97M-V": 7.8, "PBE0-D3(BJ)": 8.9, "r²SCAN-D4": 8.9, "LC-ωPBE-D3(BJ)": 8.8, "CCSD(T)": 9.7, "ωB97M-V in C-PCM": 8.5}, "energy_without_thermal_terms_by_ωB97M-V_kJ_per_mol": 16.9}, "other_saddles_or_held_points": {"about": "These are the structures' own B3LYP-D4 energies, with no thermal terms, above the reactants' complex. None is on the paths above.", "list": [{"between": ["the reactants' complex", "an adduct"], "is_a_saddle": true, "energy_kJ_per_mol": 29.6, "changing_bonds_ang": ["Si–N 2.93"]}, {"between": ["the products' complex", "an adduct"], "is_a_saddle": true, "energy_kJ_per_mol": 47.0, "changing_bonds_ang": ["Si–N 2.54"]}, {"between": ["the products' complex", "intermediate 4"], "is_a_saddle": true, "energy_kJ_per_mol": 59.5, "changing_bonds_ang": ["Si–N 2.87"]}, {"between": ["an adduct", "an adduct"], "is_a_saddle": true, "energy_kJ_per_mol": 69.1, "changing_bonds_ang": ["N–H 1.10", "O–H 1.55", "O–H 1.23", "O–H 1.20"]}, {"between": ["an adduct", "an adduct"], "is_a_saddle": true, "energy_kJ_per_mol": 74.3, "changing_bonds_ang": ["N–H 1.20", "O–H 1.33"]}]}, "starts_in_the_search": 9330, "doubts": ["Some of these results are doubtful; see the notes after them."], "series": ["Si–NHSiH₃, with NH₂ or F on the centre, in which what changes is the number of F groups on the centre", "Si(NH₂)₂F–NHSiH₃ with each etchant"], "structures_ang": {"the separate cluster": ["N 1.978 -0.869 -0.623", "Si 0.960 0.347 0.002", "N 0.680 -0.005 1.632", "F 1.819 1.703 -0.305", "N -0.572 0.676 -0.695", "Si -2.114 -0.007 -0.296", "H 1.685 -1.843 -0.571", "H 2.507 -0.700 -1.476", "H 1.382 -0.459 2.212", "H -0.009 0.494 2.191", "H -0.570 1.290 -1.511", "H -3.070 0.368 -1.366", "H -2.635 0.493 1.004", "H -2.042 -1.488 -0.196"], "the reactants' complex": ["N -1.627 1.545 0.708", "Si 0.082 1.702 0.713", "N 0.622 1.149 2.239", "F 0.476 3.271 0.456", "N 0.860 0.896 -0.563", "Si 1.496 1.502 -2.056", "N -1.136 -1.918 -1.806", "O 1.570 -2.070 -0.159", "O -2.239 -1.296 0.655", "O 0.071 -1.717 2.120", "H -2.137 1.913 1.514", "H -2.110 1.835 -0.144", "H -1.481 -2.729 -2.323", "H 1.620 1.220 2.442", "H 1.018 -0.111 -0.426", "H 1.618 0.364 -2.999", "H 0.586 2.527 -2.627", "H 2.837 2.130 -1.909", "H -1.893 -1.546 -0.254", "H -0.150 -2.090 -1.591", "H -1.166 -1.124 -2.449", "H 2.508 -2.096 0.081", "H 1.086 -2.017 0.703", "H -2.098 -0.320 0.696", "H 0.090 1.421 3.067", "H -0.803 -1.672 1.657", "H 0.299 -0.767 2.254"], "saddle 1": ["N -1.193 2.044 0.912", "Si -0.576 0.996 -0.315", "N -1.661 0.002 -1.220", "F -0.114 2.069 -1.466", "N 0.909 0.264 0.109", "Si 2.506 0.630 -0.450", "N -0.366 -3.195 0.455", "O 0.931 3.688 1.829", "O -1.422 -0.903 1.502", "O -0.160 -2.010 -2.541", "H -1.524 1.578 1.757", "H -1.924 2.689 0.602", "H -2.325 -0.548 -0.677", "H -2.164 0.484 -1.967", "H 0.847 -0.521 0.755", "H 2.670 0.394 -1.909", "H 2.866 2.050 -0.194", "H 3.447 -0.250 0.285", "H -1.044 -1.781 1.178", "H -0.230 -2.991 -0.540", "H 0.551 -3.439 0.837", "H 0.196 3.108 1.496", "H 1.695 3.448 1.284", "H -0.941 -4.038 0.515", "H -1.063 -0.786 2.394", "H 0.757 -1.698 -2.543", "H -0.668 -1.284 -2.089"], "intermediate 1": ["N -0.982 1.687 -0.537", "Si -0.424 0.033 -0.835", "N -1.031 -0.918 -2.191", "F 0.815 0.703 -1.914", "N 0.877 -0.600 0.148", "Si 2.558 -0.395 -0.116", "N -1.108 0.334 2.796", "O 0.268 2.589 1.746", "O -1.610 -0.665 0.315", "O 0.615 -3.169 -2.391", "H -1.952 1.795 -0.244", "H -0.785 2.361 -1.277", "H -1.979 -1.284 -2.119", "H -0.896 -0.516 -3.118", "H 0.619 -1.200 0.928", "H 3.266 -1.080 1.005", "H 3.070 -1.008 -1.375", "H 3.010 1.023 -0.106", "H -1.945 0.593 3.327", "H -0.550 -0.322 3.351", "H -1.380 -0.111 1.867", "H -0.124 2.297 0.862", "H 1.221 2.428 1.664", "H -0.543 1.188 2.585", "H -2.535 -0.545 0.058", "H 1.495 -2.858 -2.133", "H 0.030 -2.360 -2.297"], "saddle 2": ["N 0.582 -1.158 0.505", "Si 0.521 0.655 0.511", "N 0.834 1.491 1.984", "F -1.198 0.464 1.042", "N -0.106 1.354 -0.964", "Si -1.735 1.745 -1.353", "N -0.813 -2.091 -1.487", "O 2.213 0.805 0.022", "O -2.963 -1.560 0.620", "O 4.055 -0.182 1.745", "H 1.532 -1.534 0.509", "H 0.089 -1.576 1.298", "H 1.698 2.001 2.134", "H 0.084 1.803 2.592", "H 0.590 1.707 -1.618", "H -2.622 0.562 -1.503", "H -1.714 2.443 -2.670", "H -2.397 2.664 -0.386", "H -0.085 -1.653 -0.566", "H 4.919 0.003 1.351", "H -0.748 -1.516 -2.331", "H -0.593 -3.059 -1.734", "H 2.409 0.449 -0.856", "H -2.359 -0.803 0.785", "H -3.814 -1.152 0.403", "H -1.777 -2.050 -1.132", "H 3.397 0.187 1.098"], "intermediate 2": ["N -0.723 -1.010 -1.282", "Si 0.368 0.040 -0.390", "N -0.622 1.606 -1.131", "F 1.184 -1.333 0.275", "N -0.065 0.557 1.215", "Si 0.258 -0.297 2.676", "N 4.163 -0.594 -0.853", "O -3.381 1.471 -0.013", "O -3.031 -1.247 0.239", "O 1.724 0.659 -1.126", "H -0.384 -1.959 -1.434", "H -1.128 -0.667 -2.152", "H -0.589 1.630 -2.154", "H -0.203 2.485 -0.814", "H -3.346 0.490 0.114", "H -0.346 0.493 3.785", "H 1.705 -0.450 2.980", "H -0.346 -1.657 2.724", "H 4.156 -1.539 -1.245", "H 4.423 -0.691 0.131", "H 4.930 -0.094 -1.310", "H -4.147 1.622 -0.586", "H -2.169 -1.218 -0.275", "H -1.618 1.627 -0.851", "H -2.777 -1.486 1.144", "H -0.621 1.401 1.330", "H 2.585 0.161 -0.999"], "saddle 3": ["N 1.308 0.105 1.285", "Si -0.457 -0.083 0.445", "N -0.414 -1.836 0.174", "F -0.980 -0.182 2.070", "N -2.011 0.587 -0.036", "Si -2.473 1.112 -1.599", "N -0.058 2.549 0.980", "O 2.081 -2.868 0.505", "O 2.524 -1.216 -1.762", "O 0.296 0.302 -1.076", "H 1.957 0.662 0.724", "H 1.250 0.542 2.208", "H -1.084 -2.342 0.755", "H -0.614 -2.086 -0.795", "H -0.517 3.065 0.227", "H -2.348 0.068 -2.653", "H -3.908 1.511 -1.540", "H -1.711 2.296 -2.090", "H 1.747 -0.813 1.417", "H 0.816 3.039 1.185", "H -0.654 2.656 1.803", "H 2.512 -1.874 -1.035", "H 2.069 -3.835 0.455", "H 1.115 -2.575 0.406", "H 1.736 -0.656 -1.569", "H -2.725 0.640 0.688", "H 0.543 1.232 -1.171"], "intermediate 3": ["N -0.479 -1.665 -0.201", "Si -0.180 -0.011 -0.929", "N 1.775 -0.269 -0.712", "F 0.040 -0.747 -2.497", "N -0.421 0.814 0.676", "Si -0.563 2.516 0.902", "N -2.121 0.165 -1.418", "O 1.690 -0.034 2.463", "O 1.382 -2.641 1.506", "O 0.128 1.559 -1.643", "H -0.640 -2.378 -0.914", "H -1.297 -1.695 0.412", "H 2.301 0.348 -1.334", "H 2.094 -0.076 0.242", "H 0.675 -2.301 0.849", "H -1.604 3.202 0.084", "H -0.946 2.744 2.327", "H 0.720 3.229 0.679", "H -2.343 1.116 -1.724", "H -2.747 -0.050 -0.637", "H -2.374 -0.463 -2.185", "H 1.642 -0.999 2.271", "H 0.966 0.335 1.898", "H 2.059 -1.228 -0.929", "H 0.917 -3.273 2.075", "H -1.019 0.291 1.317", "H 0.345 1.510 -2.582"], "saddle 4": ["N -1.199 -0.661 0.695", "Si 0.403 -0.298 -0.388", "N -0.523 1.024 -1.209", "F 1.132 -1.645 0.422", "N 1.065 0.827 1.025", "Si 2.303 0.200 2.122", "N -0.324 -1.681 -1.627", "O -0.932 1.514 2.431", "O -2.513 0.109 -2.813", "O 1.779 -0.070 -1.411", "H -1.127 -1.539 1.216", "H -2.057 -0.712 0.139", "H 0.080 1.611 -1.786", "H -0.996 1.657 -0.561", "H 0.155 1.216 1.691", "H 2.800 1.343 2.933", "H 3.458 -0.385 1.404", "H 1.691 -0.790 3.034", "H -1.175 -1.375 -2.117", "H -0.538 -2.567 -1.161", "H 0.370 -1.893 -2.349", "H -1.285 2.355 2.108", "H -1.332 0.107 1.395", "H -1.801 0.514 -2.211", "H -3.335 0.169 -2.304", "H 1.415 1.680 0.574", "H 2.485 -0.710 -1.252"], "intermediate 4": ["N -1.378 -0.750 0.498", "Si 0.160 -0.579 -0.701", "N -0.687 0.754 -1.558", "F 0.848 -1.875 0.218", "N 0.993 0.640 0.583", "Si 2.345 0.040 1.587", "N -0.687 -2.001 -1.807", "O -1.067 1.407 2.168", "O -1.373 2.997 0.035", "O 1.526 -0.523 -1.755", "H -1.399 -1.663 0.960", "H -2.279 -0.643 0.021", "H -1.643 0.548 -1.851", "H -0.189 1.064 -2.393", "H 0.243 1.021 1.251", "H 2.976 1.225 2.219", "H 3.347 -0.651 0.753", "H 1.796 -0.837 2.639", "H -1.703 -1.925 -1.912", "H -0.496 -2.940 -1.445", "H -0.295 -1.965 -2.752", "H -0.819 1.517 3.096", "H -1.360 -0.019 1.257", "H -1.108 2.260 -0.580", "H -1.294 2.555 0.925", "H 1.297 1.456 0.041", "H 2.245 -1.115 -1.497"], "saddle 5": ["N -1.110 -1.092 0.234", "Si 0.073 -0.149 -0.881", "N -1.030 1.278 -0.887", "F 1.116 -1.547 -0.830", "N 1.058 0.494 0.732", "Si 2.576 -0.341 1.181", "N -0.768 -0.985 -2.484", "O -1.097 -0.119 2.549", "O -1.501 2.462 1.605", "O 1.218 0.673 -1.904", "H -0.893 -2.090 0.262", "H -2.083 -1.027 -0.077", "H -2.013 1.053 -1.049", "H -0.775 1.979 -1.582", "H 0.403 0.448 1.539", "H 3.204 0.451 2.268", "H 3.493 -0.379 0.027", "H 2.242 -1.683 1.694", "H -0.600 -0.408 -3.313", "H -1.782 -1.109 -2.410", "H -0.372 -1.909 -2.683", "H -0.788 -0.755 3.209", "H -1.123 -0.661 1.447", "H -1.304 2.108 0.688", "H -1.397 1.657 2.157", "H 1.232 1.493 0.579", "H 2.018 0.158 -2.070"], "intermediate 5": ["N -0.331 -1.565 -0.206", "Si 0.078 0.079 -0.885", "N -1.501 0.769 -0.318", "F 1.622 -0.554 -1.428", "N 1.026 0.560 0.834", "Si 2.775 0.189 0.949", "N -0.630 -0.406 -2.697", "O -0.694 -1.499 2.526", "O -1.867 1.090 2.358", "O 0.542 1.649 -1.513", "H 0.323 -2.294 -0.491", "H -1.259 -1.897 -0.470", "H -2.294 0.141 -0.462", "H -1.741 1.647 -0.780", "H 0.536 0.094 1.607", "H 3.234 0.656 2.282", "H 3.506 0.934 -0.093", "H 2.962 -1.271 0.865", "H -0.861 0.429 -3.241", "H -1.473 -0.986 -2.663", "H 0.065 -0.929 -3.238", "H -1.210 -0.670 2.615", "H -0.560 -1.588 1.529", "H -2.823 1.193 2.475", "H -1.730 1.016 1.350", "H 0.866 1.563 0.976", "H 1.436 1.649 -1.879"], "saddle 6": ["N -1.477 -1.053 1.173", "Si -0.272 -0.693 -0.095", "N -1.147 0.647 -0.917", "F 0.910 -1.740 0.571", "N 1.629 -0.152 -1.605", "Si 3.069 -1.126 -1.358", "N 0.680 0.701 0.940", "O -1.652 1.028 2.974", "O -2.631 2.328 0.669", "O -0.624 -1.829 -1.347", "H -1.358 -1.978 1.587", "H -2.435 -1.011 0.822", "H -1.771 0.298 -1.647", "H -0.550 1.335 -1.377", "H 1.819 0.855 -1.616", "H 4.132 -0.814 -2.353", "H 2.710 -2.552 -1.502", "H 3.610 -0.832 -0.012", "H 1.560 0.356 1.332", "H 0.097 0.996 1.734", "H 0.900 1.548 0.410", "H -2.031 1.659 2.324", "H -1.602 0.188 2.423", "H -2.088 1.702 0.084", "H -2.339 3.218 0.420", "H 1.147 -0.365 -2.481", "H -0.285 -2.714 -1.154"], "the products' complex": ["N -2.509 0.086 -2.176", "Si -1.312 0.511 -1.013", "N -1.613 1.177 0.564", "F -1.092 2.069 -1.699", "N 1.126 0.953 1.944", "Si 2.506 1.526 1.061", "N -1.460 -1.310 -0.227", "O 0.302 0.086 -1.338", "O 0.826 -1.863 1.749", "O 1.829 -2.119 -0.887", "H -2.900 0.784 -2.801", "H -3.084 -0.750 -2.131", "H -1.870 2.160 0.616", "H -2.129 0.647 1.263", "H 0.205 1.080 1.491", "H 3.013 0.482 0.138", "H 3.571 1.847 2.044", "H 2.226 2.740 0.246", "H -1.282 -2.038 -0.926", "H 1.063 1.278 2.910", "H -0.780 -1.471 0.533", "H -2.390 -1.501 0.159", "H 0.791 0.775 -1.810", "H 0.992 -0.894 1.888", "H 1.261 -2.058 0.891", "H 1.271 -1.336 -1.122", "H 1.437 -2.861 -1.370"]}, "notes_on_the_results": {"doubts": ["For saddle 1: the surface is so flat that the vibrations don't confirm it as a saddle."]}, "run_times": ["search by a learned potential (OrbMol-v2) plus a model of solvation (27 atoms): 938 s on 32 vCPUs (AMD EPYC).", "convergence of saddles, with the descents to their ends, by B3LYP-D4 in C-PCM water, in PySCF, 11 runs (27 atoms): 330 to 739 s each on 8 vCPUs (AMD EPYC, Intel Xeon).", "relaxation of the lowest candidates by B3LYP-D4 in C-PCM water, in PySCF, 8 runs (27 atoms): 75 to 559 s each on 8 vCPUs (AMD EPYC, Intel Xeon).", "vibrations by B3LYP-D4 in C-PCM water, in PySCF, 14 runs (14 to 27 atoms): 147 to 939 s each on 16 vCPUs (AMD EPYC, Intel Xeon).", "def2-TZVPD single points in PySCF, in four functionals in SMD water, and in ωB97M-V also in C-PCM and a vacuum, 21 runs (4 to 27 atoms): 14 to 920 s each on 4 vCPUs (AMD EPYC, Intel Xeon).", "search by a learned potential (OrbMol-v2) plus a model of solvation, 3 runs (11 to 14 atoms): 122 to 248 s each on 16 vCPUs (AMD EPYC).", "relaxation of the lowest candidates by B3LYP-D4 in C-PCM water, in PySCF, 5 runs (4 to 14 atoms): 19 to 169 s each on 4 vCPUs (AMD EPYC, Intel Xeon).", "vibrations by B3LYP-D4 in C-PCM water, in PySCF, 4 runs (4 to 13 atoms): 12 to 175 s each on 4 vCPUs (AMD EPYC).", "search by a learned potential (OrbMol-v2) plus a model of solvation, 2 runs (4 to 7 atoms): 14 to 22 s each on 4 vCPUs (AMD EPYC)."]}